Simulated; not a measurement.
{"formula": "Cu3Sn", "space_group": "R-3m", "property": "orbital make-up of the electronic states", "method": {"name": "r²SCAN, with Löwdin's projections of the states", "program": "our DFT code", "known_error": "In our tests on 61 crystals, our DFT code and VASP agreed within 0.05 eV on a centre and 1 point on a share nine times in ten, but another choice of orbitals often changes a share by 10 to 60% of itself, and typically moves a centre by 0.1 eV, or by 0.3 for an early metal's d and 0.7 for a metal's p."}, "notes": ["Our DFT code projects the states on free atoms' orbitals, made orthogonal by Löwdin's method, and our own script averages over energy, so counts and shares are approximate.", "A shell's centre is the mean energy of the middle 80% of its filled states, over all its element's atoms, and its marks are the means around their 10% and 90% points. Its count includes its share of the bonds, so a formally empty shell has one too.", "Energies are from the Fermi level, and states are counted down to −12 eV, or −17 for Sn 5s and Sn 5p. A shell may have gaps between its marks, so its centre is a mean and needn't be a level. Weight in a distant band can pull a mark far out, and the centre too.", "Densities of states are of both spins, and are converged to about 5%, except beside narrow peaks and in dips. Those at the Fermi level are averaged over about 0.1 eV, so beside a steep edge they take in its tail.", "The rest of the states lies in shells that aren't named, such as most elements' outer s, or in no orbital, as between the atoms. Most metals' empty p shells aren't projected on, so their neighbours' counts and shares take in part of that weight.", "These states are calculated without spin–orbit coupling, which would split Sn 5p.", "The remaining notes are on the crystal's structure and ground state.", "r²SCAN puts grey tin, the reference for Sn, about 0.1 eV per atom too far below white tin, the metal (against the real difference in Mehl et al., arXiv:2010.07168). So a metal's formation energy can be about 0.1 eV too high for each Sn atom, as our fit to measured intermetallics also finds, with a wide scatter. That changes its energy above the hull only where elemental Sn is a competing phase."], "caution": "The crystal's structure or ground state is in some doubt; see the notes after the results.", "structure": {"cell": {"a": 4.949, "c": 24.594}, "sites": [["Cu", "3a", 0, 0, 0], ["Cu", "6c", 0, 0, 0.1669], ["Cu", "18h", 0.1656, 0.8344, 0.7489], ["Sn", "3b", 0, 0, 0.5], ["Sn", "6c", 0, 0, 0.3612]], "relaxed_in": "r²SCAN", "starting_structure": "a calculated one from the Alexandria database"}, "values": {"filled_shells": {"Cu 3d": {"electrons_per_atom": 9.8, "centre_eV": -3.04, "lower_mark_eV": -4.4, "upper_mark_eV": -1.9}, "Sn 5s": {"electrons_per_atom": 1.6, "centre_eV": -7.01, "lower_mark_eV": -10.4, "upper_mark_eV": -1.4}, "Sn 5p": {"electrons_per_atom": 2.9, "centre_eV": -3.92, "lower_mark_eV": -7.8, "upper_mark_eV": -0.6}}, "states_at_the_fermi_level_per_eV_per_atom": 0.26, "mean_states_per_eV_per_atom_in_ranges_from_the_fermi_level": {"−1.5 to 0 eV": 0.46, "−0.3 to 0 eV": 0.31, "0 to 0.3 eV": 0.22, "0 to 1.5 eV": 0.26}, "shares_at_the_fermi_level_percent": {"Sn 5p": 36, "Cu 3d": 24, "Sn 5s": 10, "the rest": 30}, "states_at_the_fermi_level_per_eV_per_atom_of_its_element": {"Cu 3d": 0.082, "Sn 5s": 0.11, "Sn 5p": 0.37}}, "ground_state": {"method": "r²SCAN", "program": "our DFT code", "energy_above_hull_meV_per_atom": 89, "magnetic_order": "none"}, "notes_on_the_results": {"notes": ["Within 1.5 eV of the Fermi level the density of states, per eV and atom and averaged over about 0.1 eV, is highest (0.58) at −1.05 eV. Within 1.5 eV of the Fermi level it is lowest (0.20) at +0.35 eV.", "The remaining notes are on the crystal's structure and ground state.", "Another structure of this formula, one from the Materials Project in space group P6_3/mmc, lies 63 meV per atom below the crystal."]}, "run_times": {"this_property": ["Our DFT code, r²SCAN single point with density of states (12 atoms, 9×9×9 k-mesh, 16×16×16 k-mesh for the density of states): 46 s on 16 vCPUs (AMD EPYC)."]}}